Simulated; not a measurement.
{"material": "amorphous Si₀.₆Ge₀.₄O₁.₄₅N₀.₃₆ on GaN", "family": "amorphous insulators on GaN and silicon carbide", "design": {"channel": "GaN", "host": "Si", "guest": "Ge", "share": 0.4, "nitrogen": 0.2}, "what": "one periodic stack of amorphous Si₀.₆Ge₀.₄O₁.₄₅N₀.₃₆ and GaN(0001), with two interfaces", "formula": "Ga120Ge18H18N138O72Si27", "method": "Quenched from the melt with the learned potential PET-MAD, and partly relaxed in r²SCAN with the channel's inner planes held. The barriers use this stack's line-up, HSE06 edges for the channel, and dielectric-dependent PBE0 edges for the vibrating glass. The channel is two mirrored halves, whose backs are capped with hydrogen and face each other across a gap.", "check_against_measurements": {"summary": "Barriers for holes were compared with 18 photoemission values from three groups, mostly of simple oxides on GaN. A change of insulator within one group's values was 0.63 eV off, against 1.03 eV for predicting no change, but among the metal oxides alone it was hardly better than predicting no change. Barriers for electrons failed the same check (1.6 eV off, no better than no change), and oxynitrides, the interface's own dipole and the other properties are unchecked.", "properties": {"barrier for holes": {"bar": "missed, with an error in a change of 0.63 eV, where 0.5 was allowed and predicting no change gives 1.03", "least_change_taken_as_resolved": "0.65 eV"}}, "failed": {"barrier for electrons": "an error in a change of 1.63 eV, against a bar of 0.50 and 1.60 for predicting no change"}}, "known_limit": "Against 12 measured cases on GaN and SiC, ten of this method's conduction edges were within about 0.8 eV, as often high as low. MgO's was about 3 eV too low, and that of an oxide of Al and Ti 1.5 eV too high. So a change in the barrier for electrons between insulators was no better than predicting none.", "caveats": ["By our own rule, a cell is partly crystallised if its cations' strongest Bragg peak is over half a perfect crystal's. Glassy ones have 0.15 to 0.4 of it, and some lie between.", "The hybrid's gaps of these glasses can miss those of real films by about 2 eV either way. Silica's is 9.9 eV against a measured 8.9 (Afanas'ev and Stesmans, 2000), and MgO's barriers on GaN are 2.3 eV for holes and 0.1 for electrons, against a measured 1.2 and 2.8 (Supardan and colleagues, 2019)."], "against_photoemission": "This very pair wasn't compared. In the check's SiO₂ on GaN, the barrier for holes is within 0.1 eV of the median of 2 series of measurements (whose values span 1.2 eV). Nitrogen moves the valence edge, and this design may miss by another amount.", "quench_ps": 13.8, "partly_crystallised": false, "strongest_bragg_peak_of_the_cations": 0.223, "barriers_ev": {"electrons": null, "holes": null}, "r2scan_gap_at_one_k_point_ev": 0.011, "largest_force_left_ev_angstrom": 0.128, "structure_from_learned_potential": {"lattice_angstrom": [[9.567, 5.524, 0.0], [-9.567, 5.524, 0.0], [0.0, 0.0, 48.433]], "sites_fractional": [["Ga", 0.0038, 0.5078, 0.5805], ["Ga", 0.1717, 0.8379, 0.5787], ["Ga", 0.0057, 0.0059, 0.5771], ["Ga", 0.1706, 0.3451, 0.5834], ["Ga", 0.339, 0.6751, 0.5811], ["Ga", 0.337, 0.1749, 0.5815], ["Ga", 0.5088, 0.512, 0.5825], ["Ga", 0.6732, 0.8418, 0.5804], ["Ga", 0.5091, 0.0132, 0.582], ["Ga", 0.6775, 0.3403, 0.5797], ["Ga", 0.836, 0.6718, 0.5791], ["Ga", 0.8399, 0.1729, 0.5782], ["N", 0.1727, 0.6735, 0.5655], ["N", 0.3396, 0.0092, 0.5673], ["N", 0.1714, 0.1778, 0.5672], ["N", 0.3406, 0.5067, 0.5675], ["N", 0.5052, 0.8432, 0.5679], ["N", 0.5071, 0.3415, 0.5681], ["N", 0.6704, 0.6738, 0.5655], ["N", 0.8382, 0.0041, 0.5645], ["N", 0.6731, 0.1718, 0.5652], ["N", 0.8395, 0.508, 0.5658], ["N", 0.0045, 0.8386, 0.565], ["N", 0.0054, 0.3415, 0.5663], ["Ga", 0.1674, 0.6672, 0.5261], ["Ga", 0.3347, 0.0017, 0.5269], ["Ga", 0.1679, 0.1695, 0.5267], ["Ga", 0.3345, 0.5007, 0.5274], ["Ga", 0.5005, 0.8347, 0.5271], ["Ga", 0.5012, 0.3353, 0.5273], ["Ga", 0.6666, 0.6672, 0.5262], ["Ga", 0.8332, 0.9998, 0.5254], ["Ga", 0.6672, 0.1667, 0.5259], ["Ga", 0.8346, 0.501, 0.5261], ["Ga", 0.0003, 0.8334, 0.5255], ["Ga", 0.0015, 0.3347, 0.5266], ["N", 0.0, 0.5, 0.5125], ["N", 0.1667, 0.8333, 0.5125], ["N", 0.0, 0.0, 0.5125], ["N", 0.1667, 0.3333, 0.5125], ["N", 0.3333, 0.6667, 0.5125], ["N", 0.3333, 0.1667, 0.5125], ["N", 0.5, 0.5, 0.5125], ["N", 0.6667, 0.8333, 0.5125], ["N", 0.5, 0.0, 0.5125], ["N", 0.6667, 0.3333, 0.5125], ["N", 0.8333, 0.6667, 0.5125], ["N", 0.8333, 0.1667, 0.5125], ["Ga", 0.0, 0.5, 0.4721], ["Ga", 0.1667, 0.8333, 0.4721], ["Ga", 0.0, 0.0, 0.4721], ["Ga", 0.1667, 0.3333, 0.4721], ["Ga", 0.3333, 0.6667, 0.4721], ["Ga", 0.3333, 0.1667, 0.4721], ["Ga", 0.5, 0.5, 0.4721], ["Ga", 0.6667, 0.8333, 0.4721], ["Ga", 0.5, 0.0, 0.4721], ["Ga", 0.6667, 0.3333, 0.4721], ["Ga", 0.8333, 0.6667, 0.4721], ["Ga", 0.8333, 0.1667, 0.4721], ["N", 0.1667, 0.6667, 0.4588], ["N", 0.3333, 1.0, 0.4588], ["N", 0.1667, 0.1667, 0.4588], ["N", 0.3333, 0.5, 0.4588], ["N", 0.5, 0.8333, 0.4588], ["N", 0.5, 0.3333, 0.4588], ["N", 0.6667, 0.6667, 0.4588], ["N", 0.8333, 1.0, 0.4588], ["N", 0.6667, 0.1667, 0.4588], ["N", 0.8333, 0.5, 0.4588], ["N", 0.0, 0.8333, 0.4588], ["N", 1.0, 0.3333, 0.4588], ["Ga", 0.1667, 0.6667, 0.4184], ["Ga", 0.3333, 1.0, 0.4184], ["Ga", 0.1667, 0.1667, 0.4184], ["Ga", 0.3333, 0.5, 0.4184], ["Ga", 0.5, 0.8333, 0.4184], ["Ga", 0.5, 0.3333, 0.4184], ["Ga", 0.6667, 0.6667, 0.4184], ["Ga", 0.8333, 1.0, 0.4184], ["Ga", 0.6667, 0.1667, 0.4184], ["Ga", 0.8333, 0.5, 0.4184], ["Ga", 0.0, 0.8333, 0.4184], ["Ga", 1.0, 0.3333, 0.4184], ["N", 0.0, 0.5, 0.4052], ["N", 0.1667, 0.8333, 0.4052], ["N", 0.0, 0.0, 0.4052], ["N", 0.1667, 0.3333, 0.4052], ["N", 0.3333, 0.6667, 0.4052], ["N", 0.3333, 0.1667, 0.4052], ["N", 0.5, 0.5, 0.4052], ["N", 0.6667, 0.8333, 0.4052], ["N", 0.5, 0.0, 0.4052], ["N", 0.6667, 0.3333, 0.4052], ["N", 0.8333, 0.6667, 0.4052], ["N", 0.8333, 0.1667, 0.4052], ["Ga", 0.0, 0.5, 0.3648], ["Ga", 0.1667, 0.8333, 0.3648], ["Ga", 0.0, 0.0, 0.3648], ["Ga", 0.1667, 0.3333, 0.3648], ["Ga", 0.3333, 0.6667, 0.3648], ["Ga", 0.3333, 0.1667, 0.3648], ["Ga", 0.5, 0.5, 0.3648], ["Ga", 0.6667, 0.8333, 0.3648], ["Ga", 0.5, 0.0, 0.3648], ["Ga", 0.6667, 0.3333, 0.3648], ["Ga", 0.8333, 0.6667, 0.3648], ["Ga", 0.8333, 0.1667, 0.3648], ["N", 0.1667, 0.6667, 0.3516], ["N", 0.3333, 1.0, 0.3516], ["N", 0.1667, 0.1667, 0.3516], ["N", 0.3333, 0.5, 0.3516], ["N", 0.5, 0.8333, 0.3516], ["N", 0.5, 0.3333, 0.3516], ["N", 0.6667, 0.6667, 0.3516], ["N", 0.8333, 1.0, 0.3516], ["N", 0.6667, 0.1667, 0.3516], ["N", 0.8333, 0.5, 0.3516], ["N", 0.0, 0.8333, 0.3516], ["N", 1.0, 0.3333, 0.3516], ["H", 0.3333, 1.0, 0.3305], ["H", 0.1667, 0.1667, 0.3305], ["H", 0.3333, 0.5, 0.3305], ["H", 0.5, 0.8333, 0.3305], ["H", 0.6667, 0.6667, 0.3305], ["H", 0.6667, 0.1667, 0.3305], ["H", 0.8333, 0.5, 0.3305], ["H", 0.0, 0.8333, 0.3305], ["H", 1.0, 0.3333, 0.3305], ["Ga", 0.9917, 0.4935, 0.0023], ["Ga", 0.1673, 0.8258, 0.9989], ["Ga", 0.9955, 0.9944, 0.0029], ["Ga", 0.1659, 0.3307, 0.0006], ["Ga", 0.3363, 0.6646, 0.0029], ["Ga", 0.3278, 0.1634, 0.0027], ["Ga", 0.5022, 0.5018, 0.9997], ["Ga", 0.6676, 0.8349, 0.997], ["Ga", 0.4945, 0.9993, 0.9966], ["Ga", 0.6588, 0.3266, 0.0025], ["Ga", 0.8317, 0.6616, 0.999], ["Ga", 0.8361, 0.1654, 0.9961], ["N", 0.1635, 0.658, 0.0138], ["N", 0.3295, 0.995, 0.0132], ["N", 0.1614, 0.1641, 0.0152], ["N", 0.3327, 0.4961, 0.014], ["N", 0.4993, 0.8369, 0.0128], ["N", 0.4954, 0.3333, 0.0143], ["N", 0.6694, 0.6679, 0.0128], ["N", 0.8279, 0.9987, 0.0134], ["N", 0.6658, 0.1605, 0.0115], ["N", 0.8288, 0.4955, 0.0149], ["N", 0.0008, 0.8267, 0.0126], ["N", 0.9987, 0.3309, 0.0135], ["Ga", 0.1662, 0.6656, 0.0539], ["Ga", 0.3334, 0.9985, 0.0532], ["Ga", 0.1659, 0.1667, 0.0544], ["Ga", 0.3333, 0.4989, 0.0538], ["Ga", 0.5017, 0.8356, 0.0529], ["Ga", 0.4996, 0.3342, 0.054], ["Ga", 0.6675, 0.6677, 0.0528], ["Ga", 0.8313, 0.0, 0.053], ["Ga", 0.6671, 0.1644, 0.0523], ["Ga", 0.8328, 0.5, 0.0542], ["Ga", 0.0003, 0.8317, 0.0531], ["Ga", 0.9993, 0.332, 0.0534], ["N", 0.0, 0.5, 0.0668], ["N", 0.1667, 0.8333, 0.0668], ["N", 0.0, 0.0, 0.0668], ["N", 0.1667, 0.3333, 0.0668], ["N", 0.3333, 0.6667, 0.0668], ["N", 0.3333, 0.1667, 0.0668], ["N", 0.5, 0.5, 0.0668], ["N", 0.6667, 0.8333, 0.0668], ["N", 0.5, 0.0, 0.0668], ["N", 0.6667, 0.3333, 0.0668], ["N", 0.8333, 0.6667, 0.0668], ["N", 0.8333, 0.1667, 0.0668], ["Ga", 0.0, 0.5, 0.1072], ["Ga", 0.1667, 0.8333, 0.1072], ["Ga", 0.0, 0.0, 0.1072], ["Ga", 0.1667, 0.3333, 0.1072], ["Ga", 0.3333, 0.6667, 0.1072], ["Ga", 0.3333, 0.1667, 0.1072], ["Ga", 0.5, 0.5, 0.1072], ["Ga", 0.6667, 0.8333, 0.1072], ["Ga", 0.5, 0.0, 0.1072], ["Ga", 0.6667, 0.3333, 0.1072], ["Ga", 0.8333, 0.6667, 0.1072], ["Ga", 0.8333, 0.1667, 0.1072], ["N", 0.1667, 0.6667, 0.1205], ["N", 0.3333, 1.0, 0.1205], ["N", 0.1667, 0.1667, 0.1205], ["N", 0.3333, 0.5, 0.1205], ["N", 0.5, 0.8333, 0.1205], ["N", 0.5, 0.3333, 0.1205], ["N", 0.6667, 0.6667, 0.1205], ["N", 0.8333, 1.0, 0.1205], ["N", 0.6667, 0.1667, 0.1205], ["N", 0.8333, 0.5, 0.1205], ["N", 0.0, 0.8333, 0.1205], ["N", 1.0, 0.3333, 0.1205], ["Ga", 0.1667, 0.6667, 0.1609], ["Ga", 0.3333, 1.0, 0.1609], ["Ga", 0.1667, 0.1667, 0.1609], ["Ga", 0.3333, 0.5, 0.1609], ["Ga", 0.5, 0.8333, 0.1609], ["Ga", 0.5, 0.3333, 0.1609], ["Ga", 0.6667, 0.6667, 0.1609], ["Ga", 0.8333, 1.0, 0.1609], ["Ga", 0.6667, 0.1667, 0.1609], ["Ga", 0.8333, 0.5, 0.1609], ["Ga", 0.0, 0.8333, 0.1609], ["Ga", 1.0, 0.3333, 0.1609], ["N", 0.0, 0.5, 0.1741], ["N", 0.1667, 0.8333, 0.1741], ["N", 0.0, 0.0, 0.1741], ["N", 0.1667, 0.3333, 0.1741], ["N", 0.3333, 0.6667, 0.1741], ["N", 0.3333, 0.1667, 0.1741], ["N", 0.5, 0.5, 0.1741], ["N", 0.6667, 0.8333, 0.1741], ["N", 0.5, 0.0, 0.1741], ["N", 0.6667, 0.3333, 0.1741], ["N", 0.8333, 0.6667, 0.1741], ["N", 0.8333, 0.1667, 0.1741], ["Ga", 0.0, 0.5, 0.2145], ["Ga", 0.1667, 0.8333, 0.2145], ["Ga", 0.0, 0.0, 0.2145], ["Ga", 0.1667, 0.3333, 0.2145], ["Ga", 0.3333, 0.6667, 0.2145], ["Ga", 0.3333, 0.1667, 0.2145], ["Ga", 0.5, 0.5, 0.2145], ["Ga", 0.6667, 0.8333, 0.2145], ["Ga", 0.5, 0.0, 0.2145], ["Ga", 0.6667, 0.3333, 0.2145], ["Ga", 0.8333, 0.6667, 0.2145], ["Ga", 0.8333, 0.1667, 0.2145], ["N", 0.1667, 0.6667, 0.2277], ["N", 0.3333, 1.0, 0.2277], ["N", 0.1667, 0.1667, 0.2277], ["N", 0.3333, 0.5, 0.2277], ["N", 0.5, 0.8333, 0.2277], ["N", 0.5, 0.3333, 0.2277], ["N", 0.6667, 0.6667, 0.2277], ["N", 0.8333, 1.0, 0.2277], ["N", 0.6667, 0.1667, 0.2277], ["N", 0.8333, 0.5, 0.2277], ["N", 0.0, 0.8333, 0.2277], ["N", 1.0, 0.3333, 0.2277], ["H", 0.3333, 1.0, 0.2488], ["H", 0.1667, 0.1667, 0.2488], ["H", 0.3333, 0.5, 0.2488], ["H", 0.5, 0.8333, 0.2488], ["H", 0.6667, 0.6667, 0.2488], ["H", 0.6667, 0.1667, 0.2488], ["H", 0.8333, 0.5, 0.2488], ["H", 0.0, 0.8333, 0.2488], ["H", 1.0, 0.3333, 0.2488], ["O", 0.3046, 0.2523, 0.6722], ["N", 0.7544, 0.4074, 0.8289], ["Si", 0.2474, 0.7012, 0.9452], ["Si", 0.0291, 0.4921, 0.7486], ["O", 0.3118, 0.4084, 0.8719], ["O", 0.5525, 0.5642, 0.6193], ["O", 0.7124, 0.1847, 0.6605], ["O", 0.074, 0.1814, 0.7015], ["Si", 0.8357, 0.1749, 0.7671], ["O", 0.6457, 0.7847, 0.8242], ["O", 0.8622, 0.0474, 0.7571], ["Si", 0.7966, 0.4662, 0.9521], ["O", 0.1801, 0.7733, 0.9634], ["O", 0.3153, 0.6695, 0.6182], ["O", 0.8227, 0.6388, 0.7042], ["N", 0.0085, 0.8265, 0.6675], ["O", 0.4082, 0.6903, 0.7973], ["N", 0.8356, 0.6874, 0.6181], ["O", 0.5249, 0.4392, 0.8243], ["O", 0.4461, 0.3709, 0.7759], ["Ge", 0.4472, 0.4723, 0.8972], ["O", 0.6545, 0.3429, 0.9654], ["Si", 0.7752, 0.878, 0.749], ["O", 0.2054, 0.0932, 0.8722], ["Ge", 0.5339, 0.0756, 0.7731], ["O", 0.757, 0.3327, 0.7066], ["O", 0.1752, 0.392, 0.6199], ["O", 0.3939, 0.6543, 0.6984], ["O", 0.1442, 0.5424, 0.936], ["O", 0.4556, 0.5672, 0.7435], ["O", 0.7576, 0.4268, 0.9195], ["O", 0.4899, 0.5315, 0.9627], ["Si", 0.6937, 0.6986, 0.6301], ["Si", 0.5058, 0.6713, 0.9484], ["O", 0.0222, 0.4609, 0.8685], ["O", 0.9763, 0.9915, 0.9659], ["O", 0.9573, 0.3258, 0.7561], ["O", 0.6858, 0.1359, 0.7536], ["N", 0.8944, 0.5375, 0.7511], ["O", 0.7615, 0.6515, 0.8525], ["O", 0.2947, 0.6792, 0.8725], ["O", 0.8855, 0.9143, 0.7038], ["N", 0.0842, 0.7301, 0.8497], ["N", 0.2515, 0.8166, 0.7003], ["Si", 0.4887, 0.7082, 0.726], ["Ge", 0.1863, 0.8319, 0.8141], ["N", 0.5733, 0.2253, 0.7953], ["O", 0.5285, 0.2551, 0.6528], ["Ge", 0.405, 0.9283, 0.7213], ["O", 0.3112, 0.1643, 0.9661], ["O", 0.362, 0.6749, 0.9637], ["Ge", 0.1964, 0.2369, 0.8603], ["O", 0.1767, 0.5923, 0.8246], ["Si", 0.2275, 0.1949, 0.7013], ["Si", 0.6255, 0.2068, 0.6353], ["Si", 0.408, 0.9919, 0.9285], ["O", 0.1632, 0.5483, 0.6633], ["Ge", 0.7697, 0.4816, 0.7211], ["Si", 0.0258, 0.3735, 0.9447], ["O", 0.5293, 0.0633, 0.6184], ["Si", 0.8532, 0.7727, 0.6849], ["O", 0.2982, 0.0219, 0.657], ["Ge", 0.9656, 0.7861, 0.8593], ["O", 0.8908, 0.0405, 0.6597], ["O", 0.8619, 0.1438, 0.6143], ["O", 0.5461, 0.0601, 0.7034], ["N", 0.3573, 0.8178, 0.9207], ["Ge", 0.2726, 0.26, 0.9435], ["Si", 0.0028, 0.1301, 0.9504], ["Si", 0.1733, 0.5331, 0.6291], ["Si", 0.2461, 0.5724, 0.7969], ["O", 0.6627, 0.8198, 0.7744], ["O", 0.9917, 0.9884, 0.617], ["Ge", 0.1345, 0.0115, 0.9044], ["N", 0.5719, 0.4158, 0.8826], ["O", 0.3886, 0.012, 0.752], ["Si", 0.7616, 0.7339, 0.822], ["Ge", 0.0005, 0.8258, 0.6293], ["N", 0.4686, 0.6417, 0.9113], ["Ge", 0.642, 0.42, 0.7978], ["O", 0.3203, 0.2039, 0.618], ["O", 0.9221, 0.86, 0.8301], ["O", 0.2464, 0.2189, 0.826], ["N", 0.8942, 0.1947, 0.9579], ["O", 0.6576, 0.804, 0.7241], ["O", 0.2647, 0.9956, 0.9213], ["Ge", 0.1832, 0.9182, 0.682], ["Si", 0.5654, 0.8204, 0.7983], ["O", 0.8129, 0.1226, 0.7037], ["Si", 0.1427, 0.6122, 0.8566], ["O", 0.7951, 0.1914, 0.8808], ["N", 0.7505, 0.6185, 0.7953], ["Ge", 0.899, 0.6853, 0.7704], ["O", 0.1531, 0.8484, 0.6159], ["N", 0.6416, 0.8215, 0.959], ["N", 0.7078, 0.8541, 0.6192], ["O", 0.2444, 0.4253, 0.7985], ["O", 0.7213, 0.7198, 0.6643], ["O", 0.8201, 0.1928, 0.8016], ["Si", 0.8534, 0.0082, 0.6274], ["Ge", 0.2267, 0.6387, 0.6931], ["Si", 0.3622, 0.186, 0.6484], ["O", 0.5944, 0.1135, 0.8485], ["O", 0.1522, 0.5739, 0.7718], ["O", 0.0332, 0.2249, 0.8633], ["O", 0.0061, 0.3223, 0.9127], ["N", 0.4271, 0.3416, 0.9227], ["O", 0.4396, 0.8106, 0.7407], ["Ge", 0.6959, 0.2197, 0.8209], ["O", 0.0339, 0.5281, 0.6173], ["Ge", 0.6667, 0.4606, 0.8528], ["O", 0.1047, 0.5297, 0.719], ["Si", 0.9641, 0.3014, 0.8811], ["O", 0.9328, 0.444, 0.9627], ["Ge", 0.3549, 0.3634, 0.8068], ["Si", 0.4546, 0.4205, 0.7423], ["Si", 0.4233, 0.7624, 0.8951], ["O", 0.7242, 0.3337, 0.6153], ["O", 0.5582, 0.9117, 0.8832], ["O", 0.8784, 0.8142, 0.7536], ["N", 0.1091, 0.1382, 0.9227], ["Si", 0.7046, 0.175, 0.6934], ["O", 0.056, 0.7683, 0.7884], ["O", 0.4662, 0.0189, 0.9596], ["Si", 0.916, 0.0687, 0.6918], ["N", 0.5383, 0.1248, 0.9063], ["O", 0.2089, 0.0417, 0.7086], ["O", 0.5476, 0.9596, 0.7982], ["Ge", 0.573, 0.3083, 0.9124], ["O", 0.3217, 0.3029, 0.7263], ["O", 0.8376, 0.62, 0.9624], ["N", 0.1511, 0.3138, 0.9606], ["O", 0.9825, 0.8542, 0.8924], ["Si", 0.6245, 0.0839, 0.8805], ["O", 0.6037, 0.4347, 0.7352]]}, "structure_after_r2scan": {"lattice_angstrom": [[9.567, 5.524, 0.0], [-9.567, 5.524, 0.0], [0.0, 0.0, 48.433]], "sites_fractional": [["Ga", 0.0041, 0.5065, 0.5796], ["Ga", 0.1707, 0.8366, 0.578], ["Ga", 0.0052, 0.0045, 0.5764], ["Ga", 0.1701, 0.3436, 0.5823], ["Ga", 0.337, 0.6725, 0.5804], ["Ga", 0.3365, 0.1736, 0.5809], ["Ga", 0.5071, 0.5088, 0.5817], ["Ga", 0.6725, 0.8394, 0.5795], ["Ga", 0.5079, 0.0117, 0.5813], ["Ga", 0.6758, 0.3378, 0.5795], ["Ga", 0.8355, 0.6705, 0.5779], ["Ga", 0.839, 0.171, 0.5778], ["N", 0.1717, 0.6719, 0.5652], ["N", 0.3385, 0.0074, 0.5671], ["N", 0.1703, 0.1762, 0.5671], ["N", 0.3398, 0.5052, 0.5673], ["N", 0.5043, 0.8411, 0.5678], ["N", 0.5063, 0.34, 0.5679], ["N", 0.669, 0.6715, 0.5653], ["N", 0.8375, 0.0023, 0.5644], ["N", 0.6726, 0.1704, 0.5651], ["N", 0.8385, 0.5056, 0.5657], ["N", 0.0036, 0.8374, 0.5647], ["N", 0.0042, 0.3394, 0.566], ["Ga", 0.1674, 0.667, 0.5257], ["Ga", 0.3346, 0.0015, 0.5264], ["Ga", 0.1679, 0.1694, 0.5263], ["Ga", 0.3344, 0.5005, 0.5268], ["Ga", 0.5003, 0.8345, 0.5267], ["Ga", 0.5011, 0.335, 0.5269], ["Ga", 0.6662, 0.6669, 0.5257], ["Ga", 0.8332, 0.9998, 0.525], ["Ga", 0.6672, 0.1668, 0.5256], ["Ga", 0.8342, 0.5004, 0.5257], ["Ga", 0.0003, 0.8334, 0.525], ["Ga", 0.0012, 0.3343, 0.5261], ["N", 0.0, 0.5, 0.5125], ["N", 0.1667, 0.8333, 0.5125], ["N", 0.0, 0.0, 0.5125], ["N", 0.1667, 0.3333, 0.5125], ["N", 0.3333, 0.6667, 0.5125], ["N", 0.3333, 0.1667, 0.5125], ["N", 0.5, 0.5, 0.5125], ["N", 0.6667, 0.8333, 0.5125], ["N", 0.5, 0.0, 0.5125], ["N", 0.6667, 0.3333, 0.5125], ["N", 0.8333, 0.6667, 0.5125], ["N", 0.8333, 0.1667, 0.5125], ["Ga", 0.0, 0.5, 0.4721], ["Ga", 0.1667, 0.8333, 0.4721], ["Ga", 0.0, 0.0, 0.4721], ["Ga", 0.1667, 0.3333, 0.4721], ["Ga", 0.3333, 0.6667, 0.4721], ["Ga", 0.3333, 0.1667, 0.4721], ["Ga", 0.5, 0.5, 0.4721], ["Ga", 0.6667, 0.8333, 0.4721], ["Ga", 0.5, 0.0, 0.4721], ["Ga", 0.6667, 0.3333, 0.4721], ["Ga", 0.8333, 0.6667, 0.4721], ["Ga", 0.8333, 0.1667, 0.4721], ["N", 0.1667, 0.6667, 0.4588], ["N", 0.3333, 1.0, 0.4588], ["N", 0.1667, 0.1667, 0.4588], ["N", 0.3333, 0.5, 0.4588], ["N", 0.5, 0.8333, 0.4588], ["N", 0.5, 0.3333, 0.4588], ["N", 0.6667, 0.6667, 0.4588], ["N", 0.8333, 1.0, 0.4588], ["N", 0.6667, 0.1667, 0.4588], ["N", 0.8333, 0.5, 0.4588], ["N", 0.0, 0.8333, 0.4588], ["N", 1.0, 0.3333, 0.4588], ["Ga", 0.1667, 0.6667, 0.4184], ["Ga", 0.3333, 1.0, 0.4184], ["Ga", 0.1667, 0.1667, 0.4184], ["Ga", 0.3333, 0.5, 0.4184], ["Ga", 0.5, 0.8333, 0.4184], ["Ga", 0.5, 0.3333, 0.4184], ["Ga", 0.6667, 0.6667, 0.4184], ["Ga", 0.8333, 1.0, 0.4184], ["Ga", 0.6667, 0.1667, 0.4184], ["Ga", 0.8333, 0.5, 0.4184], ["Ga", 0.0, 0.8333, 0.4184], ["Ga", 1.0, 0.3333, 0.4184], ["N", 0.0, 0.5, 0.4052], ["N", 0.1667, 0.8333, 0.4052], ["N", 0.0, 0.0, 0.4052], ["N", 0.1667, 0.3333, 0.4052], ["N", 0.3333, 0.6667, 0.4052], ["N", 0.3333, 0.1667, 0.4052], ["N", 0.5, 0.5, 0.4052], ["N", 0.6667, 0.8333, 0.4052], ["N", 0.5, 0.0, 0.4052], ["N", 0.6667, 0.3333, 0.4052], ["N", 0.8333, 0.6667, 0.4052], ["N", 0.8333, 0.1667, 0.4052], ["Ga", 0.0, 0.5, 0.3648], ["Ga", 0.1667, 0.8333, 0.3648], ["Ga", 0.0, 0.0, 0.3648], ["Ga", 0.1667, 0.3333, 0.3648], ["Ga", 0.3333, 0.6667, 0.3648], ["Ga", 0.3333, 0.1667, 0.3648], ["Ga", 0.5, 0.5, 0.3648], ["Ga", 0.6667, 0.8333, 0.3648], ["Ga", 0.5, 0.0, 0.3648], ["Ga", 0.6667, 0.3333, 0.3648], ["Ga", 0.8333, 0.6667, 0.3648], ["Ga", 0.8333, 0.1667, 0.3648], ["N", 0.1667, 0.6667, 0.3516], ["N", 0.3333, 1.0, 0.3516], ["N", 0.1667, 0.1667, 0.3516], ["N", 0.3333, 0.5, 0.3516], ["N", 0.5, 0.8333, 0.3516], ["N", 0.5, 0.3333, 0.3516], ["N", 0.6667, 0.6667, 0.3516], ["N", 0.8333, 1.0, 0.3516], ["N", 0.6667, 0.1667, 0.3516], ["N", 0.8333, 0.5, 0.3516], ["N", 0.0, 0.8333, 0.3516], ["N", 1.0, 0.3333, 0.3516], ["H", 0.3333, 1.0, 0.3305], ["H", 0.1667, 0.1667, 0.3305], ["H", 0.3333, 0.5, 0.3305], ["H", 0.5, 0.8333, 0.3305], ["H", 0.6667, 0.6667, 0.3305], ["H", 0.6667, 0.1667, 0.3305], ["H", 0.8333, 0.5, 0.3305], ["H", 0.0, 0.8333, 0.3305], ["H", 1.0, 0.3333, 0.3305], ["Ga", 0.9896, 0.4917, 0.0024], ["Ga", 0.1656, 0.824, 0.9988], ["Ga", 0.9935, 0.9922, 0.0028], ["Ga", 0.1634, 0.329, 0.0007], ["Ga", 0.3341, 0.6631, 0.0031], ["Ga", 0.3253, 0.1615, 0.0024], ["Ga", 0.4998, 0.4998, 0.9997], ["Ga", 0.6646, 0.832, 0.997], ["Ga", 0.4926, 0.9988, 0.9965], ["Ga", 0.656, 0.3249, 0.0024], ["Ga", 0.8301, 0.6593, 0.9987], ["Ga", 0.8339, 0.1635, 0.996], ["N", 0.162, 0.6565, 0.0136], ["N", 0.3278, 0.9935, 0.0129], ["N", 0.1592, 0.1625, 0.0149], ["N", 0.3311, 0.495, 0.0137], ["N", 0.4976, 0.8355, 0.0125], ["N", 0.4931, 0.3315, 0.0141], ["N", 0.6677, 0.6661, 0.0124], ["N", 0.8258, 0.9965, 0.0131], ["N", 0.664, 0.1593, 0.0113], ["N", 0.8268, 0.4938, 0.0145], ["N", 0.9989, 0.8246, 0.0122], ["N", 0.9966, 0.3293, 0.0133], ["Ga", 0.1659, 0.6655, 0.054], ["Ga", 0.3332, 0.9986, 0.0532], ["Ga", 0.1658, 0.1666, 0.0544], ["Ga", 0.3331, 0.4987, 0.0539], ["Ga", 0.5016, 0.8356, 0.053], ["Ga", 0.4992, 0.334, 0.054], ["Ga", 0.6673, 0.6674, 0.0529], ["Ga", 0.8311, 0.9999, 0.053], ["Ga", 0.6668, 0.1644, 0.0525], ["Ga", 0.8324, 0.4999, 0.0542], ["Ga", 0.9999, 0.8315, 0.0532], ["Ga", 0.9992, 0.3319, 0.0535], ["N", 0.0, 0.5, 0.0668], ["N", 0.1667, 0.8333, 0.0668], ["N", 0.0, 0.0, 0.0668], ["N", 0.1667, 0.3333, 0.0668], ["N", 0.3333, 0.6667, 0.0668], ["N", 0.3333, 0.1667, 0.0668], ["N", 0.5, 0.5, 0.0668], ["N", 0.6667, 0.8333, 0.0668], ["N", 0.5, 0.0, 0.0668], ["N", 0.6667, 0.3333, 0.0668], ["N", 0.8333, 0.6667, 0.0668], ["N", 0.8333, 0.1667, 0.0668], ["Ga", 0.0, 0.5, 0.1072], ["Ga", 0.1667, 0.8333, 0.1072], ["Ga", 0.0, 0.0, 0.1072], ["Ga", 0.1667, 0.3333, 0.1072], ["Ga", 0.3333, 0.6667, 0.1072], ["Ga", 0.3333, 0.1667, 0.1072], ["Ga", 0.5, 0.5, 0.1072], ["Ga", 0.6667, 0.8333, 0.1072], ["Ga", 0.5, 0.0, 0.1072], ["Ga", 0.6667, 0.3333, 0.1072], ["Ga", 0.8333, 0.6667, 0.1072], ["Ga", 0.8333, 0.1667, 0.1072], ["N", 0.1667, 0.6667, 0.1205], ["N", 0.3333, 1.0, 0.1205], ["N", 0.1667, 0.1667, 0.1205], ["N", 0.3333, 0.5, 0.1205], ["N", 0.5, 0.8333, 0.1205], ["N", 0.5, 0.3333, 0.1205], ["N", 0.6667, 0.6667, 0.1205], ["N", 0.8333, 1.0, 0.1205], ["N", 0.6667, 0.1667, 0.1205], ["N", 0.8333, 0.5, 0.1205], ["N", 0.0, 0.8333, 0.1205], ["N", 1.0, 0.3333, 0.1205], ["Ga", 0.1667, 0.6667, 0.1609], ["Ga", 0.3333, 1.0, 0.1609], ["Ga", 0.1667, 0.1667, 0.1609], ["Ga", 0.3333, 0.5, 0.1609], ["Ga", 0.5, 0.8333, 0.1609], ["Ga", 0.5, 0.3333, 0.1609], ["Ga", 0.6667, 0.6667, 0.1609], ["Ga", 0.8333, 1.0, 0.1609], ["Ga", 0.6667, 0.1667, 0.1609], ["Ga", 0.8333, 0.5, 0.1609], ["Ga", 0.0, 0.8333, 0.1609], ["Ga", 1.0, 0.3333, 0.1609], ["N", 0.0, 0.5, 0.1741], ["N", 0.1667, 0.8333, 0.1741], ["N", 0.0, 0.0, 0.1741], ["N", 0.1667, 0.3333, 0.1741], ["N", 0.3333, 0.6667, 0.1741], ["N", 0.3333, 0.1667, 0.1741], ["N", 0.5, 0.5, 0.1741], ["N", 0.6667, 0.8333, 0.1741], ["N", 0.5, 0.0, 0.1741], ["N", 0.6667, 0.3333, 0.1741], ["N", 0.8333, 0.6667, 0.1741], ["N", 0.8333, 0.1667, 0.1741], ["Ga", 0.0, 0.5, 0.2145], ["Ga", 0.1667, 0.8333, 0.2145], ["Ga", 0.0, 0.0, 0.2145], ["Ga", 0.1667, 0.3333, 0.2145], ["Ga", 0.3333, 0.6667, 0.2145], ["Ga", 0.3333, 0.1667, 0.2145], ["Ga", 0.5, 0.5, 0.2145], ["Ga", 0.6667, 0.8333, 0.2145], ["Ga", 0.5, 0.0, 0.2145], ["Ga", 0.6667, 0.3333, 0.2145], ["Ga", 0.8333, 0.6667, 0.2145], ["Ga", 0.8333, 0.1667, 0.2145], ["N", 0.1667, 0.6667, 0.2277], ["N", 0.3333, 1.0, 0.2277], ["N", 0.1667, 0.1667, 0.2277], ["N", 0.3333, 0.5, 0.2277], ["N", 0.5, 0.8333, 0.2277], ["N", 0.5, 0.3333, 0.2277], ["N", 0.6667, 0.6667, 0.2277], ["N", 0.8333, 1.0, 0.2277], ["N", 0.6667, 0.1667, 0.2277], ["N", 0.8333, 0.5, 0.2277], ["N", 0.0, 0.8333, 0.2277], ["N", 1.0, 0.3333, 0.2277], ["H", 0.3333, 1.0, 0.2488], ["H", 0.1667, 0.1667, 0.2488], ["H", 0.3333, 0.5, 0.2488], ["H", 0.5, 0.8333, 0.2488], ["H", 0.6667, 0.6667, 0.2488], ["H", 0.6667, 0.1667, 0.2488], ["H", 0.8333, 0.5, 0.2488], ["H", 0.0, 0.8333, 0.2488], ["H", 1.0, 0.3333, 0.2488], ["O", 0.2983, 0.2411, 0.6718], ["N", 0.7524, 0.3972, 0.8293], ["Si", 0.2427, 0.6964, 0.9451], ["Si", 0.0255, 0.4819, 0.7484], ["O", 0.3122, 0.4047, 0.8708], ["O", 0.5485, 0.5581, 0.619], ["O", 0.7106, 0.1782, 0.6603], ["O", 0.0712, 0.1739, 0.7012], ["Si", 0.8333, 0.1653, 0.7665], ["O", 0.6417, 0.773, 0.8229], ["O", 0.8589, 0.0379, 0.7559], ["Si", 0.7917, 0.4612, 0.9517], ["O", 0.1766, 0.7696, 0.963], ["O", 0.312, 0.6638, 0.6178], ["O", 0.8191, 0.6298, 0.7043], ["N", 0.0045, 0.8191, 0.6676], ["O", 0.4051, 0.6877, 0.7958], ["N", 0.8327, 0.6888, 0.6171], ["O", 0.5258, 0.4327, 0.8241], ["O", 0.4372, 0.359, 0.776], ["Ge", 0.4446, 0.4673, 0.8969], ["O", 0.6496, 0.3374, 0.9649], ["Si", 0.7728, 0.8676, 0.748], ["O", 0.1988, 0.0855, 0.8721], ["Ge", 0.5344, 0.0699, 0.7727], ["O", 0.7499, 0.3245, 0.7061], ["O", 0.1695, 0.3871, 0.6192], ["O", 0.3894, 0.6443, 0.6982], ["O", 0.1411, 0.537, 0.9359], ["O", 0.4474, 0.5555, 0.7434], ["O", 0.753, 0.4194, 0.9191], ["O", 0.4856, 0.5243, 0.962], ["Si", 0.6876, 0.6896, 0.6306], ["Si", 0.4995, 0.6641, 0.9482], ["O", 0.0185, 0.4539, 0.8671], ["O", 0.9746, 0.9892, 0.9656], ["O", 0.9545, 0.3151, 0.7549], ["O", 0.6844, 0.1282, 0.7526], ["N", 0.8927, 0.529, 0.7507], ["O", 0.7577, 0.6419, 0.8516], ["O", 0.2922, 0.6728, 0.8718], ["O", 0.8815, 0.9068, 0.7039], ["N", 0.0799, 0.7238, 0.8496], ["N", 0.2508, 0.809, 0.7], ["Si", 0.4844, 0.6968, 0.7259], ["Ge", 0.1842, 0.8203, 0.8143], ["N", 0.5742, 0.2191, 0.7949], ["O", 0.5222, 0.2429, 0.6531], ["Ge", 0.4037, 0.9197, 0.7214], ["O", 0.3088, 0.1597, 0.9656], ["O", 0.36, 0.6719, 0.9632], ["Ge", 0.1932, 0.2312, 0.8605], ["O", 0.1756, 0.5947, 0.8238], ["Si", 0.2241, 0.1859, 0.7013], ["Si", 0.6218, 0.1996, 0.6354], ["Si", 0.402, 0.9852, 0.9282], ["O", 0.1592, 0.5446, 0.663], ["Ge", 0.7652, 0.4724, 0.7216], ["Si", 0.0189, 0.3685, 0.9448], ["O", 0.5302, 0.0566, 0.6181], ["Si", 0.8496, 0.7638, 0.6854], ["O", 0.288, 0.0096, 0.6561], ["Ge", 0.962, 0.781, 0.8589], ["O", 0.8888, 0.0316, 0.6598], ["O", 0.857, 0.1376, 0.6141], ["O", 0.5413, 0.0504, 0.7024], ["N", 0.3505, 0.8111, 0.92], ["Ge", 0.2691, 0.2563, 0.9437], ["Si", 0.9998, 0.1277, 0.9504], ["Si", 0.1705, 0.5291, 0.6291], ["Si", 0.2445, 0.5679, 0.7968], ["O", 0.6592, 0.811, 0.7732], ["O", 0.9906, 0.9844, 0.6167], ["Ge", 0.1277, 0.0066, 0.9046], ["N", 0.5696, 0.4108, 0.8826], ["O", 0.3888, 0.0057, 0.7515], ["Si", 0.7582, 0.7231, 0.8212], ["Ge", 0.0004, 0.8244, 0.6296], ["N", 0.4636, 0.6356, 0.9109], ["Ge", 0.6438, 0.4116, 0.7983], ["O", 0.3186, 0.1952, 0.6176], ["O", 0.9183, 0.8503, 0.8289], ["O", 0.2421, 0.2128, 0.8261], ["N", 0.8909, 0.192, 0.9575], ["O", 0.6534, 0.7884, 0.7232], ["O", 0.2581, 0.9875, 0.9204], ["Ge", 0.1802, 0.9086, 0.6823], ["Si", 0.564, 0.813, 0.7974], ["O", 0.8091, 0.1151, 0.7032], ["Si", 0.1394, 0.6069, 0.8564], ["O", 0.7901, 0.1873, 0.8792], ["N", 0.7482, 0.6084, 0.7945], ["Ge", 0.8987, 0.6774, 0.7703], ["O", 0.1456, 0.8357, 0.6152], ["N", 0.6363, 0.817, 0.9585], ["N", 0.71, 0.8478, 0.6187], ["O", 0.2457, 0.4231, 0.7996], ["O", 0.7189, 0.7114, 0.6643], ["O", 0.8183, 0.1852, 0.8008], ["Si", 0.8546, 0.006, 0.6275], ["Ge", 0.2233, 0.6303, 0.6934], ["Si", 0.3566, 0.1752, 0.6483], ["O", 0.588, 0.101, 0.8477], ["O", 0.1495, 0.5623, 0.7712], ["O", 0.03, 0.2202, 0.8631], ["O", 0.9975, 0.3198, 0.9124], ["N", 0.4183, 0.3316, 0.9214], ["O", 0.4389, 0.8023, 0.7402], ["Ge", 0.6943, 0.2103, 0.821], ["O", 0.0301, 0.5215, 0.6168], ["Ge", 0.6647, 0.4513, 0.853], ["O", 0.0979, 0.5199, 0.7183], ["Si", 0.9594, 0.296, 0.8807], ["O", 0.9286, 0.4412, 0.9622], ["Ge", 0.3545, 0.358, 0.8075], ["Si", 0.4494, 0.4103, 0.743], ["Si", 0.4183, 0.756, 0.895], ["O", 0.7168, 0.3288, 0.6154], ["O", 0.5527, 0.9047, 0.8828], ["O", 0.8772, 0.8052, 0.753], ["N", 0.1042, 0.1352, 0.9223], ["Si", 0.7004, 0.1672, 0.6932], ["O", 0.0572, 0.7617, 0.7876], ["O", 0.4625, 0.0124, 0.9591], ["Si", 0.9129, 0.0618, 0.692], ["N", 0.5327, 0.1184, 0.9056], ["O", 0.2044, 0.0323, 0.7085], ["O", 0.5508, 0.9545, 0.7974], ["Ge", 0.5676, 0.3014, 0.9125], ["O", 0.3205, 0.2938, 0.7257], ["O", 0.8301, 0.615, 0.9616], ["N", 0.1472, 0.3094, 0.9601], ["O", 0.9755, 0.8503, 0.8916], ["Si", 0.6189, 0.0768, 0.8801], ["O", 0.6005, 0.4284, 0.7358]]}, "definitions": "The barrier for holes is the channel's valence edge less the insulator's, and that for electrons is the insulator's conduction edge less the channel's. By our own rule, the glass's valence edge passes over one filled level for every 20 anions, which in oxides usually puts it 0.2 to 0.7 eV under the highest, and with nitrogen can put it further. Its conduction edge passes over up to as many empty levels that are spread over fewer than ten atoms.", "notes_on_the_results": {"why_null": "Most of this design's stacks have no gap, so charge can cross their interfaces and pin the line-up. The mean barriers are left null, as are those of each stack with no gap."}, "run_times": ["r²SCAN and HSE06 on the channel's crystal (4 atoms): 11 s on 16 vCPUs (Intel Xeon).", "melt, quench and vibrations of the glass with PET-MAD, 6 runs (118 atoms): 2,638 to 5,033 s each on 4 vCPUs (AMD EPYC).", "r²SCAN relaxation of the glass in the DFT code, 6 runs (118 atoms): 192 to 680 s each on 16 vCPUs (AMD EPYC, Intel Xeon).", "levels of the glass in the DFT code, once with HSE06 and twice with dielectric-dependent PBE0, 6 runs (118 atoms): 280 to 522 s each on 16 vCPUs (AMD EPYC, Intel Xeon).", "melt and quench of the insulator on the channel with PET-MAD, 10 runs (303 atoms): 642 to 4,480 s each on 16 vCPUs (AMD EPYC, Intel Xeon).", "r²SCAN relaxation of the stack in the DFT code, 10 runs (393 atoms): 382 to 1,134 s each on 16 vCPUs (AMD EPYC, Intel Xeon)."]}